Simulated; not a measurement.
{"material": "amorphous SiO₂/largely crystalline HfO₂ with an oxide layer of 75% Mo and 25% Pa", "family": "dipole layers between amorphous silica and largely crystalline hafnia", "design": {"dopant": "Pa", "codopant": "Mo", "share": 75}, "added_cations_1e14_per_cm2": {"Mo": 5.44, "Pa": 1.81}, "method": "Learned potentials made this structure. NEP89 quenched the two films, and PET-MAD relaxed them, and then, with every mass set to 25 u, melted the middle of the stack at 5000 K, held it at 3200 K for 4.5 ps, cooled it to 1400 K in 9 ps and then to 100 K, and relaxed it. r²SCAN at 500 eV (PAW, Γ point, dipole correction) then relaxed it for up to 12 steps, towards 0.12 eV/Å. Atoms tagged 0 stayed where the potentials put them, and those tagged 2 moved as one body. The undoped stacks' and crystalline oxides' values were calculated beforehand in the DFT code, with the same PAW files. A threshold shift is the vacuum step of a blank, which is the same stack with a layer of HfO₂, less this stack's.", "check_against_measurements": "This method missed its check: for six elements, differences between mean shifts were 0.32 V off, where 0.25 was allowed and predicting no change gives 0.44. That supports a large change's direction, and not its size. The other quantities are unchecked. No measured shift was compared for Mo. No measured shift was compared for Pa.", "limits": "There is no silicon channel, gate metal or fixed charge, and the layer was put at the interface by hand. The potentials have no explicit long-range electrostatics. PET-MAD's energies favour large dipoles more than r²SCAN's do, so it probably exaggerates differences between layers. The slab's free faces can set its gap. The melt's height is fixed by an assumed volume for each oxide, which the added thickness mostly repeats.", "note": "This is one small glass. Its step scatters from glass to glass by 0.6 to 1.2 V, depending on the layer, so only the mean of many is a prediction. A state's shares are as the DFT code divides it among the atoms, and another division would give other shares.", "zero_of_the_shifts": "The blank only adds HfO₂ to HfO₂, which should shift nothing, yet its vacuum step lies 0.26 ± 0.05 V from that of the stack with no layer, for an unknown cause. So the zero of these shifts is unsure by about that much, and those from the blank were mostly more negative than the measured ones. This layer's mean shift is negative from the blank and positive from the stack with no layer, so the calculation doesn't show which way it moves a threshold.", "threshold_shift_of_all_cells_V": {"mean": -0.238, "standard_error": 0.08, "cells": 124, "mean_from_the_stack_with_no_layer": 0.026}, "r2SCAN": {"vacuum_step_hafnia_less_silica_eV": -0.059, "slab_gap_eV": 1.424, "highest_filled_state_shares": {"Si": 0.0, "O": 0.95, "Hf": 0.04, "Mo": 0.0, "Pa": 0.0}, "lowest_empty_state_shares": {"Si": 0.02, "O": 0.38, "Hf": 0.0, "Mo": 0.6, "Pa": 0.0}, "threshold_shift_V": -1.916, "largest_force_left_eV_per_angstrom": 0.132, "dopants": {"Mo": {"effective_coordination_number": 4.0, "oxygen_bond_angstrom": 1.787, "share_of_its_oxygens_on_Si": 0.36, "share_of_its_oxygens_on_Hf": 0.2}, "Pa": {"effective_coordination_number": 5.99, "oxygen_bond_angstrom": 2.204, "share_of_its_oxygens_on_Si": 0.25, "share_of_its_oxygens_on_Hf": 0.33}}, "Si_O_Si_bridges": 42, "oxygens_on_one_Si": 12, "O_O_bonds": 0}, "structure_from_the_learned_potentials": {"cell_angstrom": [10.5, 10.5, 31.0], "elements": "Si Si O O O Si O Si Si O O Si O O Si O O O O O O Si O O Si Si Si Si O O O Si O O O O Si O Si O O O O O Si O O O Si O O Si O Si O O Si O O O Si O Si O O O O O Si O Si O O O O Hf O Hf O Hf O O Hf O Hf Hf O O Hf O O O Hf O Hf O Hf O O O Hf O Hf O Hf Hf O Hf O O O O O O O O O O O O Hf O O O O Hf Hf O O Hf O O O Hf Hf Hf O Hf O O Hf O O O Mo O Pa O O O O Mo Mo O O O O O O O O Mo O O O O Mo O O Mo O Pa O O O", "tags": "0110110001000111101101101011110110011101111111001001001110100000110001002121111122221222211212122111112211122121112121212212121212222122211122111111111111111111111111111111111", "positions_angstrom": [[5.265, 9.789, 6.457], [7.466, 5.808, 9.486], [1.18, 5.471, 13.891], [4.364, 3.748, 6.862], [8.556, 5.337, 10.586], [2.786, 5.37, 14.096], [2.082, 4.79, 7.512], [4.171, 7.804, 8.47], [0.012, 1.104, 7.184], [3.77, 9.918, 12.154], [4.382, 6.175, 8.189], [0.307, 8.926, 6.192], [2.952, 1.602, 7.667], [9.812, 1.065, 14.284], [9.55, 8.334, 11.581], [8.044, 2.458, 13.116], [6.306, 6.599, 10.33], [5.263, 8.869, 7.834], [9.214, 2.761, 10.691], [10.041, 9.609, 12.441], [6.665, 4.502, 8.982], [4.61, 8.917, 11.221], [1.804, 2.942, 9.385], [0.81, 10.486, 6.295], [0.203, 10.337, 13.718], [8.231, 9.89, 6.429], [10.494, 5.688, 12.812], [7.171, 9.802, 11.682], [3.437, 3.942, 14.468], [3.256, 2.073, 12.645], [0.596, 0.721, 8.682], [8.572, 2.064, 14.594], [6.544, 3.444, 17.498], [3.448, 6.298, 5.821], [4.139, 8.991, 5.531], [5.938, 9.624, 10.644], [2.751, 0.671, 12.005], [6.603, 2.727, 11.036], [2.056, 1.378, 9.0], [3.506, 5.755, 12.675], [9.545, 8.311, 9.965], [1.555, 0.34, 13.025], [8.079, 0.533, 11.178], [7.409, 1.392, 15.545], [9.764, 4.26, 10.466], [4.873, 1.509, 14.551], [1.498, 8.148, 5.401], [10.365, 4.466, 8.988], [8.002, 2.11, 11.539], [6.758, 9.815, 5.77], [2.825, 8.132, 7.612], [5.802, 3.471, 9.872], [8.307, 6.558, 8.281], [2.994, 7.885, 6.004], [3.847, 8.153, 10.012], [2.581, 0.717, 10.382], [3.528, 2.334, 14.244], [8.932, 0.849, 6.82], [0.002, 7.159, 12.134], [9.318, 9.075, 5.503], [3.603, 5.219, 7.082], [0.397, 2.699, 7.073], [4.455, 2.186, 7.468], [5.073, 0.924, 6.631], [4.739, 4.455, 10.663], [0.291, 4.588, 11.663], [5.297, 2.321, 8.867], [10.45, 8.149, 7.61], [1.056, 3.74, 8.182], [5.049, 7.736, 12.248], [9.045, 8.014, 8.44], [8.076, 9.159, 7.862], [2.126, 5.706, 25.539], [7.083, 5.204, 15.634], [9.122, 5.706, 25.536], [7.409, 6.024, 21.451], [0.405, 9.405, 15.075], [3.865, 6.025, 21.467], [0.384, 4.63, 19.977], [7.354, 0.699, 21.47], [9.115, 2.897, 25.595], [2.12, 0.456, 25.545], [0.373, 1.748, 25.173], [0.377, 0.494, 23.59], [9.252, 3.398, 20.236], [9.128, 9.585, 24.076], [9.126, 0.457, 25.547], [0.372, 3.22, 23.787], [3.874, 6.996, 25.172], [7.341, 10.053, 19.698], [5.71, 9.8, 21.89], [5.623, 8.146, 25.599], [9.222, 8.517, 20.127], [5.619, 0.455, 25.532], [2.151, 8.577, 20.154], [7.381, 0.489, 23.589], [2.124, 4.333, 24.068], [9.164, 4.607, 21.935], [2.128, 4.606, 21.909], [2.142, 1.85, 21.699], [5.545, 3.414, 20.392], [5.637, 1.874, 21.775], [9.119, 4.331, 24.07], [7.36, 5.742, 23.589], [0.411, 6.01, 21.448], [3.87, 0.736, 21.431], [9.34, 0.415, 17.242], [5.617, 4.336, 24.072], [2.126, 2.898, 25.596], [9.158, 7.116, 21.647], [2.124, 8.148, 25.597], [0.38, 9.859, 19.955], [2.144, 9.825, 21.861], [9.082, 7.144, 15.516], [7.378, 8.466, 23.787], [9.04, 1.865, 21.572], [5.619, 5.704, 25.55], [9.044, 9.813, 21.833], [3.862, 0.487, 23.584], [0.413, 2.162, 19.971], [5.624, 9.577, 24.068], [5.616, 2.896, 25.596], [2.142, 7.156, 21.674], [3.875, 8.462, 23.779], [6.275, 5.343, 12.885], [3.869, 1.746, 25.165], [2.135, 3.327, 20.236], [3.871, 3.21, 23.771], [3.966, 9.882, 19.939], [7.373, 6.995, 25.173], [0.377, 8.466, 23.777], [0.378, 5.743, 23.584], [7.366, 3.216, 23.777], [0.385, 0.723, 21.411], [0.376, 7.0, 25.167], [2.125, 9.584, 24.07], [3.878, 5.739, 23.588], [5.602, 8.532, 20.276], [3.913, 4.647, 20.004], [3.924, 7.417, 19.944], [7.369, 1.75, 25.168], [9.129, 8.146, 25.599], [5.594, 4.62, 21.984], [7.358, 4.533, 20.086], [8.156, 4.072, 17.017], [7.104, 2.06, 19.796], [5.854, 10.149, 15.012], [7.364, 7.492, 19.93], [6.146, 9.982, 17.103], [2.341, 8.106, 17.804], [4.662, 1.59, 17.395], [9.529, 9.368, 16.44], [3.504, 7.766, 16.543], [4.962, 7.395, 17.312], [9.367, 8.388, 17.888], [2.126, 0.412, 17.913], [5.642, 7.116, 21.74], [0.426, 7.391, 19.903], [3.827, 9.223, 15.53], [9.032, 3.38, 15.449], [8.724, 5.481, 17.743], [5.157, 5.926, 11.782], [8.109, 9.439, 15.459], [8.977, 5.548, 13.381], [3.914, 2.164, 19.95], [6.618, 7.697, 14.446], [7.816, 6.433, 14.61], [7.95, 8.389, 11.907], [2.487, 1.794, 15.412], [2.912, 1.761, 17.256], [2.281, 3.209, 18.066], [7.104, 1.116, 17.919], [8.924, 2.844, 18.154], [6.542, 10.264, 13.09], [3.102, 6.385, 15.327]]}, "structure_after_r2SCAN": {"cell_angstrom": [10.5, 10.5, 31.0], "elements": "Si Si O O O Si O Si Si O O Si O O Si O O O O O O Si O O Si Si Si Si O O O Si O O O O Si O Si O O O O O Si O O O Si O O Si O Si O O Si O O O Si O Si O O O O O Si O Si O O O O Hf O Hf O Hf O O Hf O Hf Hf O O Hf O O O Hf O Hf O Hf O O O Hf O Hf O Hf Hf O Hf O O O O O O O O O O O O Hf O O O O Hf Hf O O Hf O O O Hf Hf Hf O Hf O O Hf O O O Mo O Pa O O O O Mo Mo O O O O O O O O Mo O O O O Mo O O Mo O Pa O O O", "tags": "0110110001000111101101101011110110011101111111001001001110100000110001002121111122221222211212122111112211122121112121212212121212222122211122111111111111111111111111111111111", "positions_angstrom": [[5.265, 9.789, 6.457], [7.5, 5.781, 9.499], [1.277, 5.384, 13.889], [4.364, 3.748, 6.862], [8.583, 5.271, 10.589], [2.887, 5.305, 14.052], [2.082, 4.79, 7.512], [4.171, 7.804, 8.47], [0.012, 1.104, 7.184], [4.081, 10.009, 11.998], [4.382, 6.175, 8.189], [0.307, 8.926, 6.192], [2.952, 1.602, 7.667], [10.161, 1.043, 14.133], [9.742, 8.269, 11.56], [8.253, 2.378, 13.066], [6.359, 6.552, 10.376], [5.263, 8.869, 7.834], [9.296, 2.684, 10.617], [10.338, 9.582, 12.279], [6.665, 4.502, 8.982], [4.801, 8.838, 11.2], [1.802, 2.94, 9.379], [0.81, 10.486, 6.295], [0.481, 10.261, 13.594], [8.231, 9.89, 6.429], [10.608, 5.617, 12.795], [7.349, 9.664, 11.729], [3.549, 3.893, 14.451], [3.432, 2.075, 12.595], [0.596, 0.721, 8.682], [8.923, 2.029, 14.502], [7.042, 3.191, 17.762], [3.448, 6.298, 5.821], [4.139, 8.991, 5.531], [6.205, 9.372, 10.618], [2.976, 0.669, 11.94], [6.72, 2.616, 10.98], [2.056, 1.378, 9.0], [3.536, 5.675, 12.597], [9.581, 8.266, 9.951], [1.887, 0.21, 13.01], [8.209, 0.425, 11.201], [7.812, 1.354, 15.507], [9.799, 4.206, 10.466], [5.327, 1.695, 14.29], [1.498, 8.148, 5.401], [10.365, 4.466, 8.988], [8.122, 2.01, 11.501], [6.758, 9.815, 5.77], [2.825, 8.132, 7.612], [5.876, 3.422, 9.885], [8.307, 6.558, 8.281], [2.994, 7.885, 6.004], [3.929, 8.15, 10.015], [2.641, 0.722, 10.348], [3.86, 2.328, 14.163], [8.932, 0.849, 6.82], [0.181, 7.074, 12.084], [9.318, 9.075, 5.503], [3.603, 5.219, 7.082], [0.397, 2.699, 7.073], [4.455, 2.186, 7.468], [5.073, 0.924, 6.631], [4.829, 4.364, 10.714], [0.347, 4.501, 11.649], [5.297, 2.321, 8.867], [10.45, 8.149, 7.61], [1.056, 3.74, 8.182], [5.078, 7.659, 12.277], [9.045, 8.014, 8.44], [8.076, 9.159, 7.862], [2.885, 5.45, 25.364], [7.332, 5.025, 15.738], [9.881, 5.45, 25.361], [8.148, 5.79, 21.302], [0.695, 9.252, 14.892], [4.61, 5.751, 21.307], [1.133, 4.356, 19.799], [8.131, 0.474, 21.365], [9.874, 2.641, 25.42], [2.88, 0.2, 25.37], [1.132, 1.492, 24.998], [1.136, 0.238, 23.415], [9.982, 3.11, 20.111], [9.887, 9.329, 23.901], [9.886, 0.201, 25.372], [1.131, 2.964, 23.612], [4.633, 6.74, 24.996], [7.945, 9.863, 19.568], [6.444, 9.581, 21.739], [6.382, 7.89, 25.424], [9.994, 8.233, 19.95], [6.378, 0.2, 25.357], [2.891, 8.307, 20.022], [8.141, 0.233, 23.414], [2.884, 4.077, 23.893], [9.926, 4.351, 21.76], [2.879, 4.352, 21.727], [2.943, 1.62, 21.455], [6.32, 3.209, 20.097], [6.36, 1.653, 21.483], [9.878, 4.075, 23.895], [8.119, 5.486, 23.414], [1.156, 5.739, 21.28], [4.64, 0.492, 21.218], [9.716, 0.157, 16.999], [6.376, 4.08, 23.897], [2.885, 2.642, 25.421], [9.913, 6.86, 21.478], [2.883, 7.892, 25.422], [1.12, 9.586, 19.806], [2.9, 9.597, 21.689], [9.27, 7.069, 15.517], [8.137, 8.21, 23.612], [9.85, 1.617, 21.513], [6.378, 5.448, 25.375], [9.769, 9.559, 21.631], [4.621, 0.231, 23.409], [1.134, 1.889, 19.783], [6.384, 9.321, 23.893], [6.375, 2.64, 25.421], [2.882, 6.899, 21.523], [4.634, 8.206, 23.604], [6.333, 5.236, 12.935], [4.628, 1.491, 24.99], [2.86, 3.101, 20.047], [4.63, 2.954, 23.596], [4.699, 9.603, 19.77], [8.132, 6.739, 24.998], [1.136, 8.21, 23.602], [1.137, 5.487, 23.409], [8.125, 2.96, 23.602], [1.15, 0.47, 21.245], [1.136, 6.744, 24.992], [2.884, 9.328, 23.895], [4.637, 5.483, 23.412], [6.328, 8.269, 20.159], [4.638, 4.362, 19.832], [4.668, 7.133, 19.78], [8.128, 1.494, 24.992], [9.888, 7.89, 25.424], [6.35, 4.365, 21.759], [8.135, 4.335, 19.922], [8.586, 3.899, 17.014], [8.078, 1.853, 19.745], [6.184, 10.365, 15.086], [8.092, 7.276, 19.796], [6.95, 9.711, 17.046], [2.944, 7.99, 17.74], [5.425, 1.156, 16.951], [9.798, 9.082, 16.171], [3.993, 7.623, 16.407], [5.431, 7.077, 17.079], [9.882, 8.218, 17.719], [2.803, 0.266, 17.892], [6.372, 6.874, 21.614], [1.168, 7.106, 19.714], [4.361, 9.153, 15.506], [9.379, 3.351, 15.324], [9.238, 5.32, 17.605], [5.234, 5.847, 11.822], [8.443, 9.38, 15.092], [9.09, 5.496, 13.348], [4.697, 1.842, 19.538], [6.764, 7.482, 14.473], [7.971, 6.279, 14.671], [8.188, 8.302, 12.031], [3.069, 1.59, 15.423], [3.648, 1.551, 17.224], [3.034, 3.064, 17.885], [7.752, 0.83, 17.95], [9.574, 2.68, 17.93], [6.646, 10.092, 13.098], [3.294, 6.378, 15.197]]}, "run_times": ["melt and quench of 2 cells with the learned potential PET-MAD, 64 runs (175 atoms): 2,319 to 5,600 s each on 4 vCPUs (AMD EPYC, Intel Xeon).", "r²SCAN relaxation, 127 runs (175 atoms): 278 to 2,631 s each on 16 vCPUs (AMD EPYC, Intel Xeon).", "HSE06 single point, 4 runs (175 atoms): 526 to 1,227 s each on 16 vCPUs (AMD EPYC, Intel Xeon)."]}